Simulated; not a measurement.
{"formula": "Sn2WO5", "space_group": "P2_1/c", "property": "lattice thermal conductivity", "of": {"temperature_K": 300}, "method": {"name": "the phonons' Boltzmann equation with three-phonon, four-phonon and isotope scattering, and wave-like tunnelling between branches, on forces from r²SCAN+rVV10", "program": "The DFT code, phono3py 4.13 and FourPhonon 1.3, with our own scripts for the force constants", "known_error": "In our test of r²SCAN near 300 K on 44 crystals that are bonded in three dimensions, it lay typically 13% above single crystals' measured values and 50% above polycrystals', and one in ten was off by a factor of 2."}, "notes": ["The crystal is taken as perfectly ordered, and any mixing of its elements on one kind of site, as in a solid solution, would usually lower the conductivity, and greatly if their masses differ widely.", "The conductivity is a mean over directions, for the perfect lattice as it is at 0 K, whether or not that survives to this temperature.", "The force constants were fitted to the forces in 70 randomly displaced supercells, with Born charges found by perturbation theory with r²SCAN.", "The strongest bonds set the cubic forces' share, which says little of a loosely held atom.", "The carriers' medians are weighted by the heat that each mode carries, and that of the free path needn't be the product of the other two. These medians follow whichever modes still carry the heat, so more scattering can raise them.", "The carriers' speed along a direction is only its part that way, and the figures that name no direction are of the mean.", "Branches are counted from the lowest at each wavevector.", "The phonons' mesh has 75 wavevectors, and a listed mode's share of the heat is that of all its equivalent wavevectors together. The modes nearest Γ also stand for the longer waves that the mesh misses, so their shares, and those of the lowest frequencies, depend on the mesh.", "Tunnelling between branches is in the conductivity, and is left out of the shares of the heat and of the medians.", "An element's sites are numbered in the order in which the structure lists them.", "Wavevectors q are in the reciprocal axes of the conventional cell.", "The values leave out spin–orbit coupling.", "The remaining notes are on the crystal's structure and ground state.", "The gap in r²SCAN+rVV10 is typically 20 to 30% too narrow, by our tests."], "structure": {"cell": {"a": 7.943, "b": 13.651, "c": 10.61, "beta": 114.41}, "sites": [["Sn", "4e", 0.059, 0.1501, 0.1083], ["Sn", "4e", 0.1931, 0.0982, 0.7984], ["Sn", "4e", 0.2601, 0.6476, 0.041], ["Sn", "4e", 0.4036, 0.6019, 0.7297], ["W", "4e", 0.2243, 0.168, 0.4626], ["W", "4e", 0.4317, 0.6736, 0.3954], ["O", "4e", 0.0161, 0.2157, 0.4862], ["O", "4e", 0.1479, 0.0587, 0.3755], ["O", "4e", 0.1756, 0.2372, 0.2921], ["O", "4e", 0.2212, 0.7193, 0.4167], ["O", "4e", 0.3082, 0.1134, 0.6507], ["O", "4e", 0.3119, 0.1809, 0.0617], ["O", "4e", 0.3516, 0.5633, 0.3046], ["O", "4e", 0.3741, 0.7419, 0.2206], ["O", "4e", 0.4825, 0.119, 0.9201], ["O", "4e", 0.4856, 0.1773, 0.5161]], "relaxed_in": "r²SCAN+rVV10", "starting_structure": "a calculated one from the Materials Project"}, "values": {"conductivity_W_per_m_K": 1.2, "conductivity_by_axis_W_per_m_K": {"a": 1.3, "b": 0.56, "c": 1.8}, "principal_conductivities_W_per_m_K": [0.56, 1.2, 1.8], "isotopically_pure_conductivity_W_per_m_K": 1.2, "conductivity_in_100_nm_grains_W_per_m_K": 0.99, "conductivity_by_axis_within_one_100_nm_grain_W_per_m_K": {"a": 1.1, "b": 0.48, "c": 1.4}, "frequency_below_which_heat_is_carried_in_100_nm_grains_cm-1": {"50%": 34, "90%": 267}, "percent_of_heat_by_the_lowest_three_branches_in_100_nm_grains": 41, "lattice_thermal_diffusivity_mm2_per_s": 0.58, "isochoric_heat_capacity_MJ_per_m3_K": 2.0, "heat_carriers": {"median_free_path_nm": 17, "median_speed_km_per_s": 1.6, "median_lifetime_ps": 9.6, "percent_of_heat_capacity_that_carries_half_the_heat": 0.76}, "heat_carriers_along_the_best_direction": {"median_speed_km_per_s": 1.6, "median_lifetime_ps": 11, "percent_of_heat_capacity_that_carries_half_the_heat": 0.42}, "heat_carriers_along_the_worst_direction": {"median_speed_km_per_s": 1.2, "median_lifetime_ps": 13, "percent_of_heat_capacity_that_carries_half_the_heat": 0.14}, "frequency_below_which_heat_is_carried_cm-1": {"50%": 30, "90%": 185}, "percent_of_heat_by_frequency_cm-1": {"0 to 50": 76, "50 to 100": 11, "100 to 150": 2, "150 to 200": 2, "200 to 250": 1, "250 to 300": 1, "300 to 350": 1, "350 to 400": 1, "over 400": 5}, "percent_of_heat_by_branch": {"1": 17, "2": 26, "3": 5, "4": 16, "5": 7, "6": 2, "7 to 192": 27}, "modes_that_carry_the_most_heat": [{"branch": 2, "at": "q = (1/5, 0, −1/5)", "equivalent_wavevectors": 2, "frequency_cm-1": 20, "speed_km_per_s": 2.2, "lifetime_ps": 36, "percent_of_heat": 4.4}, {"branch": 4, "at": "q = (0, 0, 1/5)", "equivalent_wavevectors": 2, "frequency_cm-1": 25, "speed_km_per_s": 3.1, "lifetime_ps": 22, "percent_of_heat": 3.9}, {"branch": 2, "at": "q = (0, 0, 1/5)", "equivalent_wavevectors": 2, "frequency_cm-1": 13, "speed_km_per_s": 1.8, "lifetime_ps": 61, "percent_of_heat": 3.8}, {"branch": 1, "at": "q = (0, 0, 1/5)", "equivalent_wavevectors": 2, "frequency_cm-1": 12, "speed_km_per_s": 1.8, "lifetime_ps": 56, "percent_of_heat": 3.5}, {"branch": 2, "at": "q = (1/5, 0, 0)", "equivalent_wavevectors": 2, "frequency_cm-1": 18, "speed_km_per_s": 1.8, "lifetime_ps": 36, "percent_of_heat": 2.9}, {"branch": 2, "at": "q = (0, 1/3, 0)", "equivalent_wavevectors": 2, "frequency_cm-1": 13, "speed_km_per_s": 1.5, "lifetime_ps": 50, "percent_of_heat": 2.9}, {"branch": 4, "at": "q = (0, 1/3, 1/5)", "equivalent_wavevectors": 4, "frequency_cm-1": 30, "speed_km_per_s": 2.4, "lifetime_ps": 11, "percent_of_heat": 2.6}, {"branch": 2, "at": "q = (1/5, 1/3, −1/5)", "equivalent_wavevectors": 4, "frequency_cm-1": 24, "speed_km_per_s": 1.9, "lifetime_ps": 17, "percent_of_heat": 2.6}], "heat_capacity_weighted_anharmonic_linewidth_percent_of_frequency": 3.5, "cubic_forces_at_classical_thermal_displacements_percent_of_harmonic": 15, "four_phonon_percent_of_heat_carrying_phonons_scattering": 12, "tunnelling_percent_of_conductivity": 28}, "ground_state": {"method": "r²SCAN+rVV10", "program": "dft", "energy_above_hull_meV_per_atom": 29, "magnetic_order": "none"}, "notes_on_the_results": {"notes": ["The direction of the lowest principal value lies along b.", "The conductivity would be 11% higher without four-phonon scattering, and unchanged in the relaxation-time approximation.", "Our own correction for the longest sound waves, which phono3py's mesh samples poorly, gives 13% of the conductivity.", "The grains' walls are taken to scatter every phonon. The conductivity in grains includes 0.33 W/(m K) of tunnelling, which was calculated again with the walls' scattering added to the modes' widths. The values by axis within one grain include tunnelling.", "Tunnelling isn't calculated again for the mean values without four-phonon scattering and with one isotope of each element, but is held at 0.33 W/(m K).", "By the fitted force constants, the lowest optical mode at Γ is 17 cm⁻¹, moving the atoms mostly along a, with 48% of its kinetic energy on Sn (14% on Sn1 and 13% on Sn3), 36% on W (19% on W1 and 17% on W2) and 16% on O; and the lowest mode of the waves that double the cell, at q = (0, 1/2, 0), is 10 cm⁻¹, moving the atoms mostly along a, with 48% of its kinetic energy on Sn (12% on Sn1 and 12% on Sn3), 36% on W (19% on W1 and 18% on W2) and 16% on O. Under 40 cm⁻¹ the fit can be off by tens of cm⁻¹, and can hide a weak instability. A mode can be low because its atoms are heavy, so these shares needn't show which atom is held most loosely.", "A separate calculation of its harmonic spectrum, by frozen waves, found no imaginary mode at its own wavevectors."]}, "run_times": {"this_property": ["Drawing of randomly displaced supercells: 12 s on 4 vCPUs (AMD EPYC).", "r²SCAN+rVV10 single point, 74 runs: from 19 s (192 atoms, 1 k-point) to 3.6 min (320 atoms, 2 k-points) on 16 vCPUs, summing to 1.9 h.", "r²SCAN DFPT permittivity and Born charges with their ground state (64 atoms, 20 k-points, further k-points of its own for the field's response): 7 s on one H100 GPU.", "phono3py and FourPhonon, phonon Boltzmann transport with three-phonon scattering and randomly sampled four-phonon processes, after a fit of force constants to given forces (64 atoms, 75 three-phonon q-points): 29 min on 32 vCPUs (AMD EPYC).", "Together these used 47 vCPU-hours and 7 s of an H100."]}}